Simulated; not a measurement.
{"formula": "C12H16Br2CuN2O3", "space_group": "P-1", "property": "orbital make-up of the electronic states", "method": {"name": "r²SCAN+rVV10, with Löwdin's projections of the states", "program": "our DFT code", "known_error": "In our tests on 61 crystals, our DFT code and VASP agreed within 0.05 eV on a centre and 1 point on a share nine times in ten, but another choice of orbitals often changes a share by 10 to 60% of itself, and typically moves a centre by 0.1 eV, or by 0.3 for an early metal's d and 0.7 for a metal's p."}, "notes": ["Our DFT code projects the states on free atoms' orbitals, made orthogonal by Löwdin's method, and our own script averages over energy, so counts and shares are approximate.", "A shell's centre is the mean energy of the middle 80% of its filled states, over all its element's atoms, and its marks are the means around their 10% and 90% points. Its count includes its share of the bonds, so a formally empty shell has one too.", "Energies are from the valence-band top, and states are counted down to −12 eV. A shell may have gaps between its marks, so its centre is a mean and needn't be a level. Weight in a distant band can pull a mark far out, and the centre too.", "The shares of the highest filled and the lowest empty state are means over any states that are degenerate with them. Those within 0.3 eV can differ, since a flatter band nearby can outweigh that state.", "The rest of the states lies in shells that aren't named, such as most elements' outer s, or in no orbital, as between the atoms. Most metals' empty p shells aren't projected on, so their neighbours' counts and shares take in part of that weight.", "These states are calculated without spin–orbit coupling, which would split Br 4p.", "The remaining notes are on the crystal's structure and ground state.", "r²SCAN binds monovalent Cu in oxides too weakly against divalent Cu and the metal, by about 0.1 eV for each Cu atom in our test against measurement. So it makes Cu₂O unstable against CuO and Cu, though the real one is stable. r²SCAN binds monovalent Cu in halides too weakly against divalent Cu and the metal, by 0.3 to 0.5 eV for each Cu atom in our tests against measurement. So it makes the real CuCl, CuBr and CuI unstable, and halides with less Cu too stable.", "Without a U, the gap in r²SCAN+rVV10 of a compound with moments on an open d shell can be several times too narrow.", "r²SCAN+rVV10 can choose the wrong magnetic order, or give one to a crystal that really has none."], "caution": "Some of these results are doubtful; see the notes after them.", "values": {"filled_shells": {"N 2p": {"electrons_per_atom": 3.6, "centre_eV": -5.42, "lower_mark_eV": -10.7, "upper_mark_eV": -2.1}, "H 1s": {"electrons_per_atom": 0.6, "centre_eV": -6.2, "lower_mark_eV": -9.7, "upper_mark_eV": -3.0}, "Cu 3d": {"electrons_per_atom": 9.3, "centre_eV": -2.1, "lower_mark_eV": -4.2, "upper_mark_eV": -0.5}, "C 2p": {"electrons_per_atom": 2.7, "centre_eV": -5.41, "lower_mark_eV": -9.7, "upper_mark_eV": -1.8}, "O 2p": {"electrons_per_atom": 4.8, "centre_eV": -4.71, "lower_mark_eV": -8.3, "upper_mark_eV": -1.7}, "Br 4p": {"electrons_per_atom": 5.6, "centre_eV": -1.1, "lower_mark_eV": -2.6, "upper_mark_eV": -0.5}}, "shares_within_0.3_eV_of_the_valence_band_top_percent": {"Cu 3d": 38, "Br 4p": 33, "O 2p": 10, "N 2p": 9, "C 2p": 3, "H 1s": 1, "the rest": 5}, "shares_within_0.3_eV_of_the_conduction_band_bottom_percent": {"Cu 3d": 56, "Br 4p": 14, "N 2p": 12, "O 2p": 6, "C 2p": 3, "H 1s": 1, "the rest": 8}, "shares_of_the_highest_filled_state_percent": {"Cu 3d": 49, "Br 4p": 29, "O 2p": 15, "C 2p": 2, "N 2p": 2, "H 1s": 1, "the rest": 3}, "shares_of_the_lowest_empty_state_percent": {"Cu 3d": 56, "Br 4p": 14, "N 2p": 12, "O 2p": 6, "C 2p": 3, "H 1s": 2, "the rest": 7}}, "structure": {"cell": {"a": 7.877, "b": 9.68, "c": 11.141, "alpha": 74.25, "beta": 71.51, "gamma": 76.37}, "sites": [["N", "2i", 0.0121, 0.4883, 0.257], ["N", "2i", 0.2024, 0.1932, 0.0453], ["H", "2i", 0.0465, 0.8426, 0.6284], ["H", "2i", 0.0989, 0.9303, 0.295], ["H", "2i", 0.0921, 0.958, 0.7536], ["H", "2i", 0.0988, 0.2402, 0.5215], ["H", "2i", 0.1831, 0.8403, 0.088], ["H", "2i", 0.2211, 0.6819, 0.3582], ["H", "2i", 0.2596, 0.5244, 0.6874], ["H", "2i", 0.3315, 0.3278, 0.8816], ["H", "2i", 0.3449, 0.3464, 0.5433], ["H", "2i", 0.3691, 0.2789, 0.2267], ["H", "2i", 0.37, 0.8839, 0.859], ["H", "2i", 0.3789, 0.574, 0.1067], ["H", "2i", 0.3563, 0.0791, 0.386], ["H", "2i", 0.4298, 0.472, 0.2527], ["H", "2i", 0.4516, 0.1325, 0.7527], ["H", "2i", 0.5012, 0.1628, 0.3907], ["Cu", "2i", 0.0929, 0.3501, 0.1412], ["C", "2i", 0.0502, 0.0379, 0.2426], ["C", "2i", 0.0672, 0.3163, 0.5843], ["C", "2i", 0.1103, 0.6414, 0.3479], ["C", "2i", 0.1459, 0.543, 0.2693], ["C", "2i", 0.1618, 0.0599, 0.1044], ["C", "2i", 0.1593, 0.4734, 0.6754], ["C", "2i", 0.2045, 0.3757, 0.5954], ["C", "2i", 0.2201, 0.9466, 0.0389], ["C", "2i", 0.3045, 0.2174, 0.9222], ["C", "2i", 0.3241, 0.9712, 0.9113], ["C", "2i", 0.3348, 0.4915, 0.1941], ["C", "2i", 0.3688, 0.1091, 0.8519], ["O", "2i", 0.0645, 0.1471, 0.2997], ["O", "2i", 0.3424, 0.3619, 0.1542], ["O", "2i", 0.4028, 0.1711, 0.3519], ["Br", "2i", 0.1911, 0.6207, 0.912], ["Br", "2i", 0.3117, 0.8374, 0.4898]], "relaxed_in": "r²SCAN+rVV10", "starting_structure": "a measured one from the Crystallography Open Database"}, "ground_state": {"method": "r²SCAN+rVV10", "program": "our DFT code", "energy_above_hull_meV_per_atom": 206, "magnetic_order": "antiferromagnetic"}, "notes_on_the_results": {"notes": ["What a shell has below the lowest energy that is counted, as in the 2s bands of N, O and F, is left out, so its count can be short. That limit may run through a band here, so the marks and centres of N 2p may depend on it."]}, "run_times": {"this_property": ["Our DFT code, r²SCAN+rVV10 single point with density of states (144 atoms, 3×3×3 k-mesh, 144-point k-mesh for the density of states, spin-polarised): 32 min on 16 vCPUs (AMD EPYC)."]}}